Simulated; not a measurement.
{"formula": "Sr3Ag2Au9", "space_group": "Immm", "property": "Mössbauer parameters", "of": {"nucleus": "197Au"}, "method": {"name": "r²SCAN", "program": "dft", "known_error": "Those of linear gold(I) were 11 to 38% too small, and those of square-planar gold(III) up to 1.9 mm/s off, most of all where the measured one is near zero."}, "notes": ["Spin–orbit coupling is left out, which can move the gradients at and beside Au. In our tests it moved some heavy elements' by next to nothing, and Bi's in Bi₂Se₃ by over half.", "Where the asymmetry is near 1, the signs and Vzz's axis say little.", "The line was fitted to shifts from −1.47 to +2.45 mm/s, so one outside that range may be further off."], "structure": {"cell": {"a": 4.602, "b": 9.923, "c": 13.71}, "sites": [["Sr", "2a", 0, 0, 0], ["Sr", "4i", 0, 0, 0.2975], ["Ag", "4h", 0, 0.1854, 0.5], ["Au", "2d", 0.5, 0, 0.5], ["Au", "8l", 0, 0.2809, 0.1259], ["Au", "8l", 0, 0.3627, 0.3357]], "relaxed_in": "r²SCAN", "starting_structure": "a calculated one from the Alexandria database"}, "values": {"sites": {"Au1": {"isomer_shift_mm_per_s": null, "quadrupole_splitting_mm_per_s": -1.84, "Vzz_1e21_V_per_m2": -17.3, "asymmetry": 0.13, "Vzz_axis": "along b"}, "Au2": {"isomer_shift_mm_per_s": null, "quadrupole_splitting_mm_per_s": 2.08, "Vzz_1e21_V_per_m2": 19.6, "asymmetry": 0.07, "Vzz_axis": "at 73° to its shortest bond (to Au)"}, "Au3": {"isomer_shift_mm_per_s": null, "quadrupole_splitting_mm_per_s": -1.75, "Vzz_1e21_V_per_m2": -15.0, "asymmetry": 0.82, "Vzz_axis": "towards a neighbouring Au"}}}, "ground_state": {"method": "r²SCAN", "program": "dft", "energy_above_hull_meV_per_atom": 11, "magnetic_order": "none"}, "notes_on_the_results": {"notes": ["The parameters are for atoms at rest. Velocities are for the γ ray of 77.3 keV. The splitting has the sign of eQVzz, for the ground level's tabulated quadrupole moment Q of +547 mb (Stone, IAEA, INDC(NDS)-0833, 2021). A site's number counts its element's sites in the structure's order.", "At Au1 the isomer shift comes out as +2.21 mm/s.", "At Au2 the isomer shift comes out as +3.51 mm/s.", "At Au3 the isomer shift comes out as +3.52 mm/s.", "By Löwdin's projections in the DFT code, Au1's d orbitals hold 9.76 electrons, and dxy + dx²−y² − (dxz + dyz)/2 − dz² is +0.02, with z along the axis of Vzz; Au2's d orbitals hold 9.76 electrons, and dxy + dx²−y² − (dxz + dyz)/2 − dz² is −0.01, with z along the axis of Vzz; Au3's d orbitals hold 9.75 electrons, and dxy + dx²−y² − (dxz + dyz)/2 − dz² is +0.01, with z along the axis of Vzz. These counts move charge from anions to cations, so they compare only between sites with like neighbours, and to about 0.03 electron. A positive imbalance makes Vzz more positive, but uneven p orbitals, which aren't counted, often outweigh it.", "The isomer shift is against a source in Pt, from the density at the nucleus by a straight line that is fitted to the measured shifts of 12 sites. It misses those by nearly a fifth of their range, so the shift isn't given as a value."]}, "run_times": {"this_property": ["r²SCAN single point with electric field gradients (14 atoms, 675 k-points): 2.0 min on 4 vCPUs (Intel Xeon).", "r²SCAN single point with electric field gradients on a coarser k-mesh as a check (14 atoms, 288 k-points): 97 s on 4 vCPUs (Intel Xeon).", "r²SCAN single point (14 atoms, 288 k-points): 25 s on 16 vCPUs (Intel Xeon).", "Together these used 21 vCPU-minutes."]}}